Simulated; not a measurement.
{"reaction": "Cu(hfac)2 + HF → CuF(hfac) + Hhfac", "what": "Exchange of hfac in bis(hexafluoroacetylacetonato)copper with HF, in the gas", "ligands": {"hfac": "hexafluoroacetylacetonato"}, "about": "Each species is calculated as one uncharged molecule in vacuum, in its lowest form found, whatever its form in a real solid, liquid or vapour. Molecules are chosen to fill series, and some have never been made.", "series": ["Exchange of X in CuX2 with HF, in the gas", "Exchange of hfac in Cu(hfac)2 with a co-reactant, in the gas"], "method": {"program": "The DFT code, in Gaussian basis sets, with all electrons and scalar relativity (X2C).", "structures": "Shapes, conformers and spins were searched with the learned potential OrbMol-v2. The lowest few of each spin were then relaxed in PBE0-D3(BJ), which also gave the harmonic vibrations. That used x2c-TZVPPall on C and H, and the energies' basis on other atoms.", "energies": "Single points on those structures, each with a search for lower electronic states, in x2c-TZVPPall (quadruple zeta from K on) with added diffuse functions, and with no counterpoise correction. Open shells are unrestricted, and so is a singlet where that lowers it. Each species has the spin that is lowest in ωB97M-V, which is the main method. ωB97M(2) is a double hybrid. Its second-order term can fail badly for a partly filled d shell, above all in the first row.", "thermal_terms": "An ideal gas at 1 bar, of rigid rotors with PBE0-D3(BJ)'s unscaled harmonic vibrations. The entropy of modes under about 100 cm⁻¹ is damped by Grimme's formula. Only one conformer counts, so entropies and free energies of floppy molecules are rough. All the methods share these terms, and the spin–orbit shift.", "charges_and_bond_orders": "Intrinsic charges and spin populations come from the DFT code's own form of intrinsic atomic orbitals, and bond orders are Wiberg–Mayer indices in similar orbitals.", "spin_orbit_coupling": "Only degenerate radicals' first-order lowering is counted, from their PBE0 orbitals, or for a free atom from the DFT code's built-in PBE atom."}, "check_against_measurements": "This reaction counts as unchecked, as the check had too few cases like it. On 30 measured exchange enthalpies (nearly all the mean, per ligand, of replacing all of a centre's halides, methyls or hydrides with HF or water), ωB97M-V is off by a mean of 5 kJ/mol (11%), and passes the marks that were set beforehand.", "check_of_the_search": "Of 139 random reactions that were searched again, with 2.5 times the effort and other random starts, 0 of 263 species and 2 of 32 saddles came out over 4 kJ/mol lower. The largest fall in a barrier was 41 kJ/mol (13%). The reaction enthalpies moved by a mean of 0.1 kJ/mol (0.04%). That leaves out 1 whose repeat hadn't ended.", "products_less_reactants": {"enthalpy_at_298_K_kJ_per_mol": {"ωB97M-V": 98.3, "PBE0-D3(BJ)": 97.4, "r²SCAN-D4": 103.6, "ωB97M(2)": 108.2}, "agreement": "The 4 values agree on its sign. They span 11 kJ/mol, or 11% of ωB97M-V's.", "its_parts_kJ_per_mol": {"ωB97M-V electronic energy": 96.3, "spin–orbit shift": 0.0, "PBE0-D3(BJ) zero-point energy": 7.4, "heating to 298 K": -5.4}, "PBE0-D3(BJ)_entropy_at_298_K_J_per_mol_K": 72, "ωB97M-V_Gibbs_energy_at_1_bar_kJ_per_mol": {"298 K": 77, "500 K": 60, "700 K": 44}, "D3(BJ)_dispersion's_part_of_PBE0's_value_kJ_per_mol": 8.9}, "barrier": {"path": "One step, in the reactant's spin, in which one molecule of the co-reactant binds to the centre, and passes a hydrogen to the leaving ligand's donor atom. No other mechanism was searched, and one may be faster. Any complex of the two reactants isn't calculated here. Where a Lewis acid meets a base such as NH3 or H2O, the barrier from their complex can be higher by 100 kJ/mol or more.", "no_result": "In 32 tries the learned potential OrbMol-v2 found no saddle point that joins these reactants and products. That doesn't show that there is none."}, "species": [{"species": "Cu(hfac)2", "name": "bis(hexafluoroacetylacetonato)copper", "formula": "C10H2CuF12O4", "spin": "doublet", "⟨S²⟩_in_ωB97M-V": 0.752, "starts_relaxed": {"by the learned potential": 32, "by DFT, until clearly higher": 3}, "in_PBE0-D3(BJ)": {"bonds_to_the_centre": [{"ligand": "hfac", "count": 2, "binds": "by 2 of its 2 possible donor atoms", "distances_Å": {"Cu–O": [1.911, 1.911]}, "sum_of_those_bonds'_orders": 0.57, "ligand's_intrinsic_charge_e": -0.65}], "angles_degrees": {"O–Cu–O": [88, 92, 180]}, "centre's_charge_e": {"intrinsic": 1.3, "Bader": 1.28}, "centre's_intrinsic_spin_population": 0.69, "dipole_moment_D": 0.0, "highest_filled_level_eV": -8.12, "orbital_gap_eV": 4.75, "zero_point_energy_kJ_per_mol": 356.3, "entropy_at_298_K_J_per_mol_K": 715, "strongest_harmonic_infrared_bands_[cm⁻¹,km/mol]": [[1210, 984], [1241, 1064], [1278, 992], [1544, 457], [1695, 914]], "atoms_Å": "Cu 0.000 0.000 0.000; F -4.083 0.691 1.952; C -4.118 0.530 0.632; F -5.036 1.362 0.139; F -4.506 -0.715 0.370; C -2.723 0.782 0.035; O -1.848 0.007 0.487; C -2.563 1.794 -0.903; C -1.314 2.043 -1.458; C -1.168 3.169 -2.495; F -0.293 4.074 -2.063; F -0.723 2.670 -3.646; F -2.323 3.790 -2.732; O -0.235 1.451 -1.221; H -3.410 2.387 -1.202; F 0.293 -4.092 2.025; C 1.162 -3.189 2.472; F 2.317 -3.809 2.710; F 0.708 -2.704 3.625; C 1.311 -2.052 1.448; O 0.232 -1.460 1.210; C 2.563 -1.794 0.903; C 2.726 -0.773 -0.025; C 4.124 -0.511 -0.609; F 5.040 -1.346 -0.119; F 4.507 0.732 -0.328; F 4.098 -0.655 -1.931; O 1.851 0.003 -0.475; H 3.410 -2.388 1.201"}}, {"species": "HF", "name": "hydrogen fluoride", "formula": "HF", "smiles": "F", "spin": "singlet"}, {"species": "CuF(hfac)", "name": "fluoro(hexafluoroacetylacetonato)copper", "formula": "C5HCuF7O2", "spin": "doublet", "⟨S²⟩_in_ωB97M-V": 0.753, "starts_relaxed": {"by the learned potential": 24, "by DFT, until clearly higher": 3}, "in_PBE0-D3(BJ)": {"bonds_to_the_centre": [{"ligand": "F", "count": 1, "distances_Å": {"Cu–F": 1.736}, "bond_order": 0.45, "relaxed_force_constant_N_per_m": 385, "ligand's_intrinsic_charge_e": -0.73}, {"ligand": "hfac", "count": 1, "binds": "by 2 of its 2 possible donor atoms", "distances_Å": {"Cu–O": [1.853, 1.898]}, "sum_of_those_bonds'_orders": 0.64, "ligand's_intrinsic_charge_e": -0.62}], "angles_degrees": {"F–Cu–O": [112, 153], "O–Cu–O": [96]}, "centre's_charge_e": {"intrinsic": 1.35, "Bader": 1.29}, "centre's_intrinsic_spin_population": 0.73, "dipole_moment_D": 3.46, "highest_filled_level_eV": -8.67, "orbital_gap_eV": 4.43, "zero_point_energy_kJ_per_mol": 183.5, "entropy_at_298_K_J_per_mol_K": 514, "strongest_harmonic_infrared_bands_[cm⁻¹,km/mol]": [[1213, 508], [1248, 486], [1277, 494], [1518, 300], [1694, 307]], "atoms_Å": "Cu 0.000 0.000 0.000; F -0.991 -0.896 1.108; F 4.427 -0.283 1.065; C 4.136 -0.514 -0.211; F 5.083 0.046 -0.963; F 4.160 -1.826 -0.423; C 2.737 0.041 -0.536; O 1.831 -0.473 0.160; C 2.609 1.016 -1.523; C 1.370 1.543 -1.848; C 1.271 2.615 -2.944; F 2.460 2.915 -3.461; F 0.485 2.183 -3.927; F 0.743 3.727 -2.441; O 0.254 1.251 -1.344; H 3.486 1.363 -2.042"}}, {"species": "Hhfac", "name": "hexafluoroacetylacetone (enol)", "formula": "C5H2F6O2", "smiles": "O=C(/C=C(\\O)C(F)(F)F)C(F)(F)F", "spin": "singlet"}], "run_times": ["search over shapes, conformers and spins, with the learned potential OrbMol-v2, 4 runs (2 to 29 atoms): 10 to 152 s each on 4 vCPUs (AMD EPYC, Intel Xeon).", "PBE0-D3(BJ) relaxations and vibrations, in the DFT code (29 atoms): 4,206 s on 16 vCPUs (AMD EPYC).", "single points in four functionals, with PBE0's charges and bond orders, in the DFT code (29 atoms): 487 s on 16 vCPUs (AMD EPYC).", "PBE0-D3(BJ) relaxations and vibrations, in the DFT code (2 atoms): 4 s on 4 vCPUs (AMD EPYC).", "single points in four functionals, with PBE0's charges and bond orders, in the DFT code (2 atoms): 9 s on 4 vCPUs (AMD EPYC).", "PBE0-D3(BJ) relaxations and vibrations, in the DFT code, 2 runs (15 to 16 atoms): 81 to 2,381 s each on 8 vCPUs (AMD EPYC).", "single points in four functionals, with PBE0's charges and bond orders, in the DFT code, 2 runs (15 to 16 atoms): 58 to 443 s each on 8 vCPUs (AMD EPYC).", "search for the saddle point, with the learned potential OrbMol-v2 (31 atoms): 1,958 s on 4 vCPUs (AMD EPYC)."]}